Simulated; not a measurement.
{"formula": "Ba4MnN4", "space_group": "P-1", "property": "altermagnetism and spin splitting", "method": {"name": "r²SCAN", "program": "dft", "known_error": "Its classing of a given order agreed with a second analysis for all 137 antiferromagnets in our tests, so it is as sure as the calculated order and structure."}, "notes": ["These values belong to the calculated collinear order, which may well not be the real one, and another order would have others.", "In the calculated order, spins are parallel out to 6.38 Å, and opposed in all of the Mn–Mn pairs at 6.95 Å and in half at 7.06 Å. The real crystal's pattern can be another.", "The remaining notes are on the crystal's structure and ground state.", "r²SCAN can choose the wrong magnetic order, or give one to a crystal that really has none."], "caution": "The crystal's structure or ground state is in some doubt; see the notes after the results.", "values": {"is_altermagnet": false, "largest_spin_moment_within_a_sphere_μB": 1.35}, "structure": {"cell": {"a": 6.377, "b": 7.14, "c": 9.307, "alpha": 104.04, "beta": 93.63, "gamma": 96.01}, "sites": [["Ba", "2i", 0.2392, 0.4165, 0.4368], ["Ba", "2i", 0.2368, 0.5173, 0.8933], ["Ba", "2i", 0.2506, 0.1109, 0.0833], ["Ba", "2i", 0.2585, 0.0264, 0.6274], ["Mn", "2i", 0.2034, 0.7768, 0.2617], ["N", "2i", 0.0305, 0.694, 0.3832], ["N", "2i", 0.0432, 0.7837, 0.0968], ["N", "2i", 0.3064, 0.0242, 0.3419], ["N", "2i", 0.3998, 0.6209, 0.2186]], "relaxed_in": "r²SCAN", "starting_structure": "a calculated one from the Alexandria database"}, "ground_state": {"method": "r²SCAN", "program": "dft", "energy_above_hull_meV_per_atom": 95, "magnetic_order": "antiferromagnetic", "kind_of_order_is_decided_in_this_method": false}, "notes_on_the_results": {"notes": ["It isn't an altermagnet, since a translation takes one spin's atoms to the other's, which makes the two spins' bands the same at every k-point. None of the orders that were searched is one.", "The remaining notes are on the crystal's structure and ground state.", "The magnetic order is undecided, since the lowest states are too close to rank with confidence.", "Calculated moments can open a gap as narrow as this crystal's in one that is really a metal, as r²SCAN's do in TaSe₂, though a real gap may also be wider."]}}